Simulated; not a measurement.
{"formula": "C9H20N4", "space_group": "Cmc2_1", "property": "effective masses", "method": {"name": "r²SCAN+rVV10 without spin–orbit coupling or phonons, as the bare bands' conductivity masses, averaged over each edge's carriers at 300 K", "program": "The DFT code and BoltzTraP2 26.3.1"}, "notes": ["A carrier's mass is the harmonic mean over directions.", "The distance to the next band is the least at one k-point, among the states within 0.1 eV of the edge.", "A density-of-states mass gives the effective density of states at 300 K, and can lie under the conductivity mass where a band isn't parabolic.", "Values are capped at 50 mₑ. A heavier mass is only rough, and the interpolation's noise can make it far too light.", "Coordinates of k are in the reciprocal axes of the conventional cell.", "The remaining notes are on the crystal's structure and ground state.", "r²SCAN makes azides too stable beside N₂. So an azide can seem stable though the real one would release energy by giving off N₂.", "In a crystal of molecules, the gap in r²SCAN+rVV10 was typically 35 to 45% narrower than by G₀W₀ in our tests."], "values": {"electron_mass_mₑ": 3.2, "electron_masses_by_direction_mₑ": {"along a": 1.8, "along c": 3.7, "along b": 8.1}, "electron_density_of_states_mass_mₑ": 4.4, "effective_density_of_conduction_states_at_300_K_per_cm3": 2.3e+20, "conduction_bottom_at": "near k = (0, 0.22, 0)", "distance_to_the_next_conduction_band_eV": 0.0, "hole_mass_mₑ": "over 50", "hole_masses_by_direction_mₑ": {"along c": 22, "along a": "over 50", "along b": "over 50"}, "hole_density_of_states_mass_mₑ": 25, "effective_density_of_valence_states_at_300_K_per_cm3": 3.2e+21, "valence_top_at": "near k = (0, 0.22, 0)", "distance_to_the_next_valence_band_eV": 0.0}, "structure": {"cell": {"a": 9.436, "b": 11.067, "c": 9.773}, "sites": [["C", "4a", 0, 0.153, 0], ["C", "8b", 0.1324, 0.198, 0.0737], ["C", "8b", 0.1397, 0.3357, 0.0834], ["C", "8b", 0.1689, 0.3954, 0.9457], ["C", "8b", 0.2528, 0.3752, 0.1856], ["H", "4a", 0, 0.0541, -0.002], ["H", "4a", 0, 0.1824, 0.893], ["H", "4a", 0, 0.3505, 0.2456], ["H", "4a", 0, 0.4738, 0.144], ["H", "8b", 0.1062, 0.3594, 0.8617], ["H", "8b", 0.1338, 0.1612, 0.1778], ["H", "8b", 0.1514, 0.4928, 0.9514], ["H", "8b", 0.1436, 0.1549, 0.6498], ["H", "8b", 0.2289, 0.1669, 0.0232], ["H", "8b", 0.2336, 0.3355, 0.2861], ["H", "8b", 0.2195, 0.1199, 0.4212], ["H", "8b", 0.2458, 0.0264, 0.6951], ["N", "4a", 0, 0.2726, 0.4161], ["N", "4a", 0, 0.3201, 0.5238], ["N", "4a", 0, 0.3655, 0.6326], ["N", "4a", 0, 0.379, 0.1439]], "relaxed_in": "r²SCAN+rVV10", "starting_structure": "a measured one from the Crystallography Open Database"}, "ground_state": {"method": "r²SCAN+rVV10", "program": "dft", "energy_above_hull_meV_per_atom": 129, "magnetic_order": "none"}, "notes_on_the_results": {"notes": ["Holes, whose edge lies at a point near k = (0, 0.22, 0): 22.0 mₑ along c, 290 along a and 710 along b, with a harmonic mean of 60. Their density-of-states mass, with all bands and valleys, is 25.4 mₑ. At the edge's own wavevector, the next band lies 0.02 eV lower. Among the states within 0.1 eV of the edge, that vertical distance falls to zero.", "The remaining notes are on the crystal's structure and ground state.", "Its volume ends 5% smaller than in the measured structure from which it began. The calculation leaves out thermal and zero-point expansion."], "on_the_method": {"known_error": "We have no test on crystals of molecules or on bands as narrow as its electrons' and holes', whose masses depend strongly on the functional, and whose real carriers often hop as small polarons."}}, "run_times": {"this_property": ["r²SCAN+rVV10 single point with band energies, 6 runs (66 atoms, 24 k-points): from 9 s (bands at 4 k-points) to 2.5 min (bands at 320 k-points) on 16 vCPUs, summing to 7.5 min.", "BoltzTraP2, band interpolation and Boltzmann transport (66 atoms, 7 bands, 318 irreducible k-points): 6 s on 4 vCPUs (AMD EPYC).", "Together these used 2.0 vCPU-hours."]}}